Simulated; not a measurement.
{"formula": "LaAgZn", "space_group": "Imm2", "property": "relaxed structure and formation energy", "method": {"name": "r²SCAN", "program": "dft", "known_error": "On alloys and other crystals with few anions or none in our tests, it missed measured formation enthalpies by 0.05 eV per atom and volumes by 1.5% on average. Its competing phases and elements may have used any of our builds. Put on one zero, their energies agreed within 0.13 meV per atom in nine of ten, but about one magnetic run in fifty ended in another state."}, "notes": ["A learned potential took the relaxation's first steps, and DFT finished it. No distortion of lower symmetry was looked for, except any that an order of spins or orbitals brings, so the crystal may be unstable against one.", "The hull is built from a list of measured and predicted phases of these elements, in the same method. Most of those were relaxed by a learned potential and then loosely by DFT, which in a few left the potential's cell as it was.", "In our tests the cohesive energies of 22 transition metals missed by 0.4 eV per atom on average, and a compound carries its elements' errors in proportion.", "The states at the Fermi level are averaged over about 0.1 eV.", "A label such as La1 counts that element's sites, in the structure's order.", "The formation energy is relative to double hcp La, fcc Ag and hcp Zn."], "caution": "Some of these results are doubtful; see the notes after them.", "structure": {"cell": {"a": 4.729, "b": 7.4, "c": 7.979}, "sites": [["La", "2a", 0, 0, 0], ["La", "2b", 0, 0.5, 0.0676], ["Ag", "4d", 0, 0.2099, 0.3701], ["Zn", "4d", 0, 0.3071, 0.7029]], "relaxed_in": "r²SCAN", "before_relaxation": {"source": "a guess, made by putting other elements into another crystal's structure, and relaxing or resizing it with learned potentials", "space_group": "Imm2", "cell": {"a": 4.709, "b": 7.38, "c": 7.946}, "sites": [["La", "2a", 0, 0, 0], ["La", "2b", 0, 0.5, 0.071], ["Ag", "4d", 0, 0.207, 0.3709], ["Zn", "4d", 0, 0.3113, 0.7022]]}}, "values": {"formation_energy_eV_per_atom": -0.353, "energy_above_hull_meV_per_atom": 0, "cohesive_energy_eV_per_atom": 3.11, "band_gap_eV": 0.0, "states_at_fermi_level_per_eV_per_atom": 0.6, "unenhanced_sommerfeld_coefficient_mJ_per_K2_per_mol_of_atoms": 1.42, "density_g_per_cm3": 7.42, "volume_Å3_per_atom": 23.27, "magnetic_order": "none", "dimensions_of_bonding": 3, "is_polar": true, "nearest_neighbours_Å": {"Ag–Zn": 2.72, "La–Zn": 3.2, "La–Ag": 3.23}, "neighbours": {"La1": "6 Zn (4 at 3.20 and 2 at 3.28 Å), 6 Ag (2 at 3.34 and 4 at 3.36 Å) and 2 La at 3.74 Å", "La2": "6 Ag (2 at 3.23 and 4 at 3.24 Å), 6 Zn (2 at 3.24 and 4 at 3.45 Å) and 2 La at 3.74 Å", "Ag": "3 Zn (2 at 2.72 and 1 at 2.75 Å), 1 Ag at 3.11 Å and 6 La at 3.23 to 3.36 Å", "Zn": "3 Ag (2 at 2.72 and 1 at 2.75 Å), 1 Zn at 2.86 Å and 6 La at 3.20 to 3.45 Å"}, "lowest_mixture_of_other_formulas": [{"formula": "LaAg2", "space_group": "Imma", "share_of_atoms": 0.5, "formation_energy_eV_per_atom": -0.3, "structure_is_from": "the Materials Project"}, {"formula": "LaZn2", "space_group": "Imma", "share_of_atoms": 0.5, "formation_energy_eV_per_atom": -0.4, "structure_is_from": "the Materials Project"}], "energy_above_that_mixture_meV_per_atom": -2}, "notes_on_the_results": {"notes": ["Learned potentials relaxed some other structures of this formula and put them higher, and DFT didn't calculate them, so one may still be lower. The nearest are in space groups Pnma and P-62m, and are estimated to lie about 10 and 60 meV per atom higher.", "The relaxed crystal is itself among the listed phases, one built by analogy with a form of CeAgGa.", "No lower state came from starting with parallel or opposed spins."]}, "run_times": {"relaxation_and_ground_state": ["The learned potential PET-MAD, first guess at the structure, which DFT may not use (6 atoms): 13 s on 4 vCPUs (Intel Xeon).", "r²SCAN single point, 9 runs: from 10 s (6 atoms, 256 k-points, light settings) to 54 s (12 atoms, 128 k-points, spin-polarised, light settings) on 4 vCPUs (AMD EPYC), summing to 4.2 min.", "r²SCAN single point, 2 runs (12 atoms, 128 k-points, spin-polarised, light settings): 19 to 26 s each on 16 vCPUs (AMD EPYC).", "r²SCAN relaxation (6 atoms, 288 k-points, 4 steps): 28 s on 4 vCPUs (AMD EPYC).", "r²SCAN single point with band energies (6 atoms, 360 k-points, bands at 231 k-points): 13 s on 16 vCPUs (AMD EPYC).", "Together these used 35 vCPU-minutes."]}}